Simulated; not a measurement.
{"subject": "Diffusion of one Zn adatom at a B step (with a triangular microfacet) of Ru(0001)", "series": ["Adatoms at a B step (with a triangular microfacet) of Ru(0001), in which the adatom changes", "Zn adatoms at a B step (with a triangular microfacet) of metals' close-packed faces, in which the substrate's metal changes"], "substrate": "The cell has Ru₁₀₈ and one adatom, in 8.07 × 19.12 Å at 90°, and is 24.6 Å high. It was cut from the hcp crystal (a = 2.691 Å in PBEsol, and r²SCAN+rVV10's c/a of 1.577), with close-packed rows along x, and its lowest 54 atoms are held. The slab is the vicinal (1 0 -1 8) face, whose straight steps have no kinks and lie only four or five rows apart. The clean slab was relaxed in each semilocal method, also from one random shake, which found nothing lower by over 0.02 eV. No other reconstruction was tried, whatever the real face does.", "method": {"PBEsol": "Plane-wave PAW in the DFT code, with a cutoff of 420 eV (the middle of a smooth one), 4 × 2 k-points shifted off Γ, Gaussian smearing of 0.15 eV extrapolated to zero, and a dipole correction. Sites and saddles were run without spin, unless a test of each found a lower magnetic state. Each site and saddle is converged to 0.03 eV/Å on DFT's own forces, and each saddle's DFT curvature along its path is negative or nearly zero, unless a doubt says otherwise. Forces had an SCF tolerance of 1e-6 eV an atom, which is looser than the default. Each energy had the default, and the program's search for lower electronic states. In a magnetic slab that search keeps the order of the slab's moments.", "r²SCAN+rVV10": "Converged in the same way at its own lattice constant (+0.2%), with a cutoff of 450 eV. Its points began at PBEsol's, and it had no search of its own for other sites or paths.", "RPBE": "Converged in the same way at its own lattice constant (+1.6%), with a cutoff of 420 eV. Its points began at PBEsol's, and it had no search of its own for other sites or paths.", "search": "The learned potential PET-MAD-S v1.6.0 and then PET-OMAD-S v1.0.0, corrected to this case's 32 PBEsol points, proposed the structures. From 17 unlike places it found 8 sites and traced 5 paths between sites, and 3 exchanges with one surface atom, of which DFT followed the lowest if it came within about 0.6 eV of the hops. Every energy here is DFT's, but which sites a saddle joins, and the stability of each point in other directions, rest on that corrected potential. An exchange that DFT didn't follow can still end far below the adatom's lowest site.", "left_out": "The energies have no zero-point or thermal part, and no spin–orbit coupling. The cell is neutral, and the surface has no defects but those named."}, "known_errors": ["Against 5 measured barriers along steps, r²SCAN+rVV10's median error is 35% (0.27 eV), and against 10 measured Ehrlich–Schwoebel barriers it is 0.15 eV (120% of their mean size), with 0.68 eV the worst. PBEsol's are 39% and 136%, and RPBE's 30% and 98%. Always guessing the median measured value would err by 18% and 0.05 eV (44%), so both miss our marks. It was noticed afterwards that one measured descent probably counts from a trap at the step's brink. Counted so, r²SCAN+rVV10's median error falls to 0.10 eV (85%), which still misses. Real steps have kinks, at which descent can be easier. On flat faces, mostly of metals, r²SCAN+rVV10's barriers have a median error of 26% against 87 measurements, which misses our mark of 20%.", "Against 26 measured adsorption energies of metal atoms, nearly all on metals, r²SCAN+rVV10's median error is 26% (0.53 eV; always guessing the measured median gives 15%), and it binds too strongly in 21. That misses our mark of 10%.", "A harder search from other starts, begun on another potential, was made for 7 random cases of this sort (1 slower one had not ended, and may do worse). It changed none of 27 barriers by over 0.03 eV, and 1 more had a value in only one of the searches. Rearranged structures are only met by chance, and it met one over 0.1 eV below the usual search's lowest in none of those cases.", "In 4 random cases at steps, one more layer with a finer k-mesh and more vacuum changed barriers by a mean of 0.02 eV (4% of their mean size) and at most 0.05 eV, and adsorption energies by a mean of 0.01 eV (1% or less of their mean size) and at most 0.01 eV. It changed one case's Ehrlich–Schwoebel barriers by more, from +0.09 to -0.06 eV by a hop, and from -0.07 to -0.16 by exchange. Wider terraces weren't tried. "], "meanings": "An adsorption energy is from the clean slab and the free atom, and is negative where the atom binds. The terrace's hop runs along the step, between the first and second rows behind the edge's own. A barrier for descending counts from the lowest site at the brink, or from the terrace's if the brink has none. An Ehrlich–Schwoebel barrier is the descent's saddle less that of the terrace's hop. In an exchange the adatom takes the place of an atom of the edge, and pushes it out to the step's foot. Exchange on the terrace and along the foot isn't covered, though on some (100) faces it is the terrace's easier move.", "doubts": ["Some of these results are doubtful; see the notes after them."], "energies_eV": {"barrier for hopping on the terrace": {"PBEsol": 0.105, "r²SCAN+rVV10": 0.104, "RPBE": 0.08}, "barrier for hopping along the step's foot": {"PBEsol": 0.39, "r²SCAN+rVV10": 0.373, "RPBE": 0.312}, "barrier for descending by a hop": {"PBEsol": 0.465, "r²SCAN+rVV10": 0.467, "RPBE": 0.321}, "Ehrlich–Schwoebel barrier, by a hop": {"PBEsol": 0.455, "r²SCAN+rVV10": 0.479, "RPBE": 0.325}, "energy at the step's foot, from the terrace": {"PBEsol": -0.554, "r²SCAN+rVV10": -0.546, "RPBE": -0.393}, "adsorption energy at the step's foot": {"PBEsol": -2.496, "r²SCAN+rVV10": -2.579, "RPBE": -1.591}}, "agreement_between_methods": ["The barrier for hopping along the step's foot spans 0.078 eV among these 3 methods, or 22% of their mean size.", "The adsorption energy at the step's foot spans 0.988 eV among these 3 methods, or 44% of their mean size.", "They agree on the sign of each energy that more than one of them gives."], "rates_per_second": {"about": "At 25, 100, 250 and 400 °C, for crossing one copy of that saddle from the site that its barrier counts from, by transition-state theory with no tunnelling or recrossing. Every method takes PBEsol's prefactors, which treat the adatom alone, on a held slab, as a quantum harmonic oscillator. The prefactors haven't been checked against measurements, and an error of 0.1 eV in a barrier changes a rate 49-fold at 25 °C and 5.6-fold at 400 °C.", "hopping on the terrace": {"prefactor": "1.8e12, 1.8e12, 1.8e12, 1.8e12 (from vibrations of 2.4, 2.4 and 5.4 THz at the site, and 3.2 and 5.4 THz across the saddle)", "note": "The barrier is under 3 kT from 100 °C in RPBE, and from 250 °C in PBEsol and r²SCAN+rVV10. The motion is then no longer by separate hops, and the rate is only a scale.", "PBEsol": "3.1e10, 7.0e10, 1.8e11, 3.0e11", "r²SCAN+rVV10": "3.2e10, 7.3e10, 1.8e11, 3.1e11", "RPBE": "8.2e10, 1.5e11, 3.1e11, 4.6e11", "fastest_over_slowest": "2.6, 2.2, 1.7, 1.5"}, "hopping along the step's foot": {"prefactor": "2.1e12, 2.1e12, 2.1e12, 2.1e12 (from vibrations of 2.5, 4.1 and 5.2 THz at the site, and 4.5 and 5.5 THz across the saddle)", "PBEsol": "5.4e5, 1.1e7, 3.7e8, 2.5e9", "r²SCAN+rVV10": "1.0e6, 1.9e7, 5.4e8, 3.4e9", "RPBE": "1.1e7, 1.3e8, 2.1e9, 9.7e9", "fastest_over_slowest": "21, 11, 5.6, 3.8"}, "descending by a hop": {"prefactor": "2.6e12, 2.6e12, 2.6e12, 2.6e12 (from vibrations of 2.2, 2.5 and 5.4 THz at the site, and 2.4 and 4.6 THz across the saddle)", "PBEsol": "3.6e4, 1.4e6, 8.6e7, 8.6e8", "r²SCAN+rVV10": "3.4e4, 1.3e6, 8.3e7, 8.3e8", "RPBE": "9.9e6, 1.2e8, 2.1e9, 1.0e10", "fastest_over_slowest": "2.9e2, 94, 25, 12"}}, "sites_and_saddles_in_PBEsol": {"terrace site": {"nearest_neighbours_A": "2 Ru at 2.54, 1 Ru at 2.55", "distance_beyond_the_edge's_row_A": -3.77, "height_over_the_edge's_row_A": 2.01, "most_displaced_atom_of_the_slab": "Ru, by 0.05 Å", "adatom's_Bader_charge_e": 0.22, "adatom's_Hirshfeld_moment_muB": 0.0, "change_in_the_work_function_eV": -0.24, "atoms_around_the_adatom_A": "Zn 0.00 0.00 0.00; Ru 1.38 -0.36 -2.10; Ru -1.38 -0.36 -2.10; Ru 0.00 2.00 -1.58; Ru 0.00 -2.60 -2.61; Ru 2.69 1.96 -1.59; Ru -2.69 1.96 -1.59; Ru 0.00 0.89 -3.92"}, "saddle on the terrace": {"energy_over_the_terrace_site_eV": 0.105, "nearest_neighbours_A": "1 Ru at 2.47, 1 Ru at 2.48", "distance_beyond_the_edge's_row_A": -3.36, "height_over_the_edge's_row_A": 2.05, "most_displaced_atom_of_the_slab": "Ru, by 0.06 Å", "adatom's_Bader_charge_e": 0.22, "adatom's_Hirshfeld_moment_muB": 0.0, "change_in_the_work_function_eV": -0.26, "adatom's_rough_share_of_the_motion_along_the_path": 0.99, "atoms_around_the_adatom_A": "Zn 0.00 0.00 0.00; Ru 0.66 -0.77 -2.25; Ru -0.75 1.63 -1.72; Ru 1.97 1.58 -1.70; Ru -2.05 -0.72 -2.21; Ru 0.63 3.75 -1.25; Ru 3.33 -0.72 -2.23; Ru -0.71 -2.98 -2.75; Ru -3.41 1.58 -1.72; Ru -0.72 0.50 -4.06"}, "site at the brink": {"energy_over_the_terrace_site_eV": 0.095, "nearest_neighbours_A": "3 Ru at 2.55", "distance_beyond_the_edge's_row_A": -1.48, "height_over_the_edge's_row_A": 2.03, "most_displaced_atom_of_the_slab": "Ru, by 0.05 Å", "adatom's_Bader_charge_e": 0.2, "adatom's_Hirshfeld_moment_muB": 0.0, "change_in_the_work_function_eV": -0.23, "atoms_around_the_adatom_A": "Zn 0.00 0.00 0.00; Ru -1.38 -0.30 -2.12; Ru 0.00 1.94 -1.65; Ru 1.38 -0.30 -2.12; Ru 0.00 -2.57 -2.62; Ru -2.70 1.89 -1.64; Ru 2.70 1.89 -1.64; Ru 0.00 0.92 -3.92"}, "saddle of the descent by a hop": {"energy_over_the_terrace_site_eV": 0.56, "nearest_neighbours_A": "2 Ru at 2.53", "distance_beyond_the_edge's_row_A": 1.21, "height_over_the_edge's_row_A": 1.78, "most_displaced_atom_of_the_slab": "Ru, by 0.03 Å", "adatom's_Bader_charge_e": 0.17, "adatom's_Hirshfeld_moment_muB": 0.0, "change_in_the_work_function_eV": -0.18, "adatom's_rough_share_of_the_motion_along_the_path": 1.0, "atoms_around_the_adatom_A": "Zn 0.00 0.00 0.00; Ru -1.37 -0.77 -1.98; Ru 1.37 -0.77 -1.98; Ru 0.00 0.57 -3.73; Ru 0.00 -2.93 -2.47; Ru -1.35 2.81 -3.32; Ru 1.35 2.81 -3.32; Ru -4.04 -0.78 -2.00"}, "site at the step's foot": {"energy_over_the_terrace_site_eV": -0.554, "nearest_neighbours_A": "1 Ru at 2.54, 2 Ru at 2.64, 2 Ru at 2.68", "distance_beyond_the_edge's_row_A": 2.33, "height_over_the_edge's_row_A": 0.01, "most_displaced_atom_of_the_slab": "Ru, by 0.09 Å", "adatom's_Bader_charge_e": 0.19, "adatom's_Hirshfeld_moment_muB": 0.0, "change_in_the_work_function_eV": -0.03, "atoms_around_the_adatom_A": "Zn 0.00 0.00 0.00; Ru 0.00 -0.95 -2.36; Ru 1.36 1.34 -1.82; Ru -1.36 1.34 -1.82; Ru 1.36 -2.26 -0.50; Ru -1.36 -2.26 -0.50; Ru 2.69 -0.92 -2.27; Ru -2.69 -0.92 -2.27; Ru 0.00 3.64 -1.34; Ru 0.00 1.05 -4.01"}, "saddle along the step's foot": {"energy_over_the_terrace_site_eV": -0.165, "nearest_neighbours_A": "1 Ru at 2.43, 1 Ru at 2.46, 2 Ru at 2.88", "distance_beyond_the_edge's_row_A": 2.35, "height_over_the_edge's_row_A": 0.12, "most_displaced_atom_of_the_slab": "Ru, by 0.13 Å", "adatom's_Bader_charge_e": 0.25, "adatom's_Hirshfeld_moment_muB": 0.0, "change_in_the_work_function_eV": -0.06, "adatom's_rough_share_of_the_motion_along_the_path": 0.98, "atoms_around_the_adatom_A": "Zn 0.00 0.00 0.00; Ru 0.00 1.40 -1.99; Ru 0.00 -2.39 -0.58; Ru 1.35 -0.92 -2.37; Ru -1.35 -0.92 -2.37; Ru -2.69 1.32 -1.95; Ru 2.69 1.32 -1.95; Ru 2.68 -2.29 -0.62; Ru -2.68 -2.29 -0.62; Ru -1.34 3.64 -1.47; Ru 1.34 3.64 -1.47"}}, "clean_surface": {"work_function_eV": {"PBEsol": 4.85, "r²SCAN+rVV10": 4.81, "RPBE": 4.54}, "largest_Hirshfeld_moment_of_an_atom_muB": {"PBEsol": 0.0, "r²SCAN+rVV10": 0.88, "RPBE": 0.0}}, "free_atom": {"moment_muB": {"PBEsol": 0.0, "r²SCAN+rVV10": 0.0, "RPBE": 0.0}}, "notes_on_the_results": {"doubts": ["For the terrace site and saddle on the terrace, the program warned in r²SCAN+rVV10 that it couldn't confirm the electronic state as the lowest.", "The clean slab is magnetic in r²SCAN+rVV10 (up to 0.88 μB on an atom), but not in PBEsol and RPBE. That magnetism may be an error of the functional, which its values then carry."]}, "run_times": ["r²SCAN+rVV10 relaxation of a bulk metal in the DFT code (2 atoms): 12 s on 8 vCPUs (AMD EPYC).", "r²SCAN+rVV10 relaxation of a clean slab (108 atoms): 201 s on one H100.", "PBEsol relaxation of a bulk metal in the DFT code (2 atoms): 8 s on 8 vCPUs (AMD EPYC).", "PBEsol relaxation of a clean slab, 2 runs (108 atoms): 13 to 35 s each on one H100.", "search for sites and paths on the learned potential PET-MAD-S v1.6.0 (109 atoms): 321 s on 8 vCPUs (AMD EPYC).", "PBEsol single points that steer the search in the DFT code, 5 runs (109 atoms): 14 to 24 s each on one H100.", "search for sites and paths on the learned potential PET-OMAD-S v1.0.0, corrected to the DFT points so far, 3 runs (109 atoms): 153 to 220 s each on 8 vCPUs (Intel Xeon).", "PBEsol points that settle a minimum, and its search for lower states, in the DFT code, 3 runs (109 atoms): 35 to 38 s each on one H100.", "PBEsol points that settle a saddle, and its search for lower states, in the DFT code, 3 runs (109 atoms): 42 to 49 s each on one H100.", "PBEsol single point of a clean slab, with the search for lower states, in the DFT code (108 atoms): 27 s on one H100.", "PBEsol states of a free atom in the DFT code (1 atoms): 11 s on 8 vCPUs (AMD EPYC).", "PBEsol single points for the adatom's vibrations in the DFT code, 6 runs (109 atoms): 28 to 68 s each on one H100.", "r²SCAN+rVV10 single point of a clean slab, with the search for lower states, in the DFT code (108 atoms): 150 s on one H100.", "r²SCAN+rVV10 states of a free atom in the DFT code (1 atoms): 23 s on 8 vCPUs (AMD EPYC).", "r²SCAN+rVV10 points that settle a minimum, and its search for lower states, in the DFT code, 3 runs (109 atoms): 137 to 271 s each on one H100.", "r²SCAN+rVV10 points that settle a saddle, and its search for lower states, in the DFT code, 3 runs (109 atoms): 188 to 259 s each on one H100.", "RPBE relaxation of a bulk metal in the DFT code (2 atoms): 8 s on 8 vCPUs (AMD EPYC).", "RPBE relaxation of a clean slab, 2 runs (108 atoms): 15 to 30 s each on one H100.", "RPBE single point of a clean slab, with the search for lower states, in the DFT code (108 atoms): 28 s on one H100.", "RPBE states of a free atom in the DFT code (1 atoms): 7 s on 8 vCPUs (AMD EPYC).", "RPBE points that settle a minimum, and its search for lower states, in the DFT code, 3 runs (109 atoms): 37 to 56 s each on one H100.", "RPBE points that settle a saddle, and its search for lower states, in the DFT code, 3 runs (109 atoms): 39 to 43 s each on one H100."]}